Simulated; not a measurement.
{"formula": "Co3Ge2Si", "space_group": "P1", "property": "electric field gradients and quadrupole couplings", "method": {"name": "r²SCAN", "program": "dft", "known_error": "In our tests on 74 crystals, 83 quadrupole couplings of various elements lay typically 10% from the measured ones, and within 25% four times in five, though small ones can be far off."}, "notes": ["The gradients are for atoms at rest. Vzz is the tensor's principal value of largest size. A coupling is the size of eQVzz/h, for the isotope's tabulated quadrupole moment Q (Stone, IAEA, INDC(NDS)-0833, 2021). A site's number counts its element's sites in the structure's order.", "The remaining notes are on the crystal's structure and ground state.", "r²SCAN puts the magnetic metals Cr, Fe and Co too low in energy beside many of their compounds, so one that has been made can seem unstable, most of all where that element is among its competing phases."], "values": {"sites": {"Co1": {"Vzz_1e21_V_per_m2": 1.07, "asymmetry": 0.24, "Vzz_axis": "at 80° to its shortest bond (to Si)", "isotope": "59Co", "quadrupole_coupling_size_MHz": 10.8, "highest_NQR_line_MHz": 2.31}, "Co2": {"Vzz_1e21_V_per_m2": 1.1, "asymmetry": 0.42, "Vzz_axis": "at 88° to its shortest bond (to Si)", "isotope": "59Co", "quadrupole_coupling_size_MHz": 11.2, "highest_NQR_line_MHz": 2.36}, "Co3": {"Vzz_1e21_V_per_m2": 0.77, "asymmetry": 0.58, "Vzz_axis": "at 19° to its shortest bond (to Si)", "isotope": "59Co", "quadrupole_coupling_size_MHz": 7.86, "highest_NQR_line_MHz": 1.63}, "Co4": {"Vzz_1e21_V_per_m2": 0.96, "asymmetry": 0.32, "Vzz_axis": "at 82° to its shortest bond (to Si)", "isotope": "59Co", "quadrupole_coupling_size_MHz": 9.78, "highest_NQR_line_MHz": 2.07}, "Co5": {"Vzz_1e21_V_per_m2": 1.14, "asymmetry": 0.36, "Vzz_axis": "at 87° to its shortest bond (to Si)", "isotope": "59Co", "quadrupole_coupling_size_MHz": 11.5, "highest_NQR_line_MHz": 2.44}, "Co6": {"Vzz_1e21_V_per_m2": 1.02, "asymmetry": 0.37, "Vzz_axis": "at 85° to its shortest bond (to Si)", "isotope": "59Co", "quadrupole_coupling_size_MHz": 10.4, "highest_NQR_line_MHz": 2.19}, "Co7": {"Vzz_1e21_V_per_m2": 1.0, "asymmetry": 0.32, "Vzz_axis": "towards a neighbouring Ge", "isotope": "59Co", "quadrupole_coupling_size_MHz": 10.2, "highest_NQR_line_MHz": 2.16}, "Co8": {"Vzz_1e21_V_per_m2": 1.26, "asymmetry": 0.37, "Vzz_axis": "at 76° to its shortest bond (to Si)", "isotope": "59Co", "quadrupole_coupling_size_MHz": 12.8, "highest_NQR_line_MHz": 2.7}, "Co9": {"Vzz_1e21_V_per_m2": 0.59, "asymmetry": 0.42, "Vzz_axis": "towards a neighbouring Si", "isotope": "59Co", "quadrupole_coupling_size_MHz": 6.02, "highest_NQR_line_MHz": 1.27}, "Co10": {"Vzz_1e21_V_per_m2": 0.6, "asymmetry": 0.11, "Vzz_axis": "towards a neighbouring Si", "isotope": "59Co", "quadrupole_coupling_size_MHz": 6.12, "highest_NQR_line_MHz": 1.31}, "Co11": {"Vzz_1e21_V_per_m2": 0.65, "asymmetry": 0.26, "Vzz_axis": "at 19° to its shortest bond (to Si)", "isotope": "59Co", "quadrupole_coupling_size_MHz": 6.6, "highest_NQR_line_MHz": 1.4}, "Co12": {"Vzz_1e21_V_per_m2": 1.15, "asymmetry": 0.33, "Vzz_axis": "at 82° to its shortest bond (to Si)", "isotope": "59Co", "quadrupole_coupling_size_MHz": 11.7, "highest_NQR_line_MHz": 2.48}, "Ge1": {"Vzz_1e21_V_per_m2": -7.2, "asymmetry": 0.15, "isotope": "73Ge", "quadrupole_coupling_size_MHz": 34.1, "highest_NQR_line_MHz": 5.68}, "Ge2": {"Vzz_1e21_V_per_m2": -6.7, "asymmetry": 0.3, "isotope": "73Ge", "quadrupole_coupling_size_MHz": 31.8, "highest_NQR_line_MHz": 5.26}, "Ge3": {"Vzz_1e21_V_per_m2": -7.17, "asymmetry": 0.28, "isotope": "73Ge", "quadrupole_coupling_size_MHz": 34.0, "highest_NQR_line_MHz": 5.63}, "Ge4": {"Vzz_1e21_V_per_m2": -7.37, "asymmetry": 0.26, "isotope": "73Ge", "quadrupole_coupling_size_MHz": 35.0, "highest_NQR_line_MHz": 5.79}, "Ge5": {"Vzz_1e21_V_per_m2": -7.32, "asymmetry": 0.26, "isotope": "73Ge", "quadrupole_coupling_size_MHz": 34.7, "highest_NQR_line_MHz": 5.75}, "Ge6": {"Vzz_1e21_V_per_m2": -6.4, "asymmetry": 0.14, "isotope": "73Ge", "quadrupole_coupling_size_MHz": 30.4, "highest_NQR_line_MHz": 5.05}, "Ge7": {"Vzz_1e21_V_per_m2": -7.24, "asymmetry": 0.18, "isotope": "73Ge", "quadrupole_coupling_size_MHz": 34.3, "highest_NQR_line_MHz": 5.71}, "Ge8": {"Vzz_1e21_V_per_m2": -7.28, "asymmetry": 0.17, "isotope": "73Ge", "quadrupole_coupling_size_MHz": 34.5, "highest_NQR_line_MHz": 5.74}, "Si1": {"Vzz_1e21_V_per_m2": -3.31, "asymmetry": 0.04}, "Si2": {"Vzz_1e21_V_per_m2": -3.21, "asymmetry": 0.06}, "Si3": {"Vzz_1e21_V_per_m2": -3.01, "asymmetry": 0.34}, "Si4": {"Vzz_1e21_V_per_m2": -3.02, "asymmetry": 0.38}}}, "structure": {"cell": {"a": 4.512, "b": 4.517, "c": 13.544, "alpha": 90.41, "beta": 90.2, "gamma": 90.21}, "sites": [["Co", "1a", 0, 0, 0], ["Co", "1a", 0.0009, 0.0015, 0.6627], ["Co", "1a", 0.2785, 0.5075, 0.0699], ["Co", "1a", 0.2855, 0.5025, 0.3997], ["Co", "1a", 0.283, 0.504, 0.7352], ["Co", "1a", 0.4968, 0.7867, 0.9035], ["Co", "1a", 0.499, 0.7852, 0.5683], ["Co", "1a", 0.5016, 0.7868, 0.2318], ["Co", "1a", 0.7739, 0.2745, 0.4909], ["Co", "1a", 0.7726, 0.2762, 0.8271], ["Co", "1a", 0.7797, 0.2755, 0.1604], ["Co", "1a", 1.0015, 0.9949, 0.3258], ["Ge", "1a", 0.2975, 0.2973, 0.2268], ["Ge", "1a", 0.2973, 0.2974, 0.8962], ["Ge", "1a", 0.2996, 0.2967, 0.5605], ["Ge", "1a", 0.7935, 0.4849, 0.0036], ["Ge", "1a", 0.7949, 0.4821, 0.6683], ["Ge", "1a", 0.7978, 0.4816, 0.3322], ["Ge", "1a", 0.9796, 0.8005, 0.4989], ["Ge", "1a", 0.9782, 0.8025, 0.8347], ["Si", "1a", 0.4794, 0.9794, 0.3924], ["Si", "1a", 0.4776, 0.9814, 0.728], ["Si", "1a", 0.4793, 0.978, 0.0639], ["Si", "1a", 0.9801, 0.8046, 0.166]], "relaxed_in": "r²SCAN", "starting_structure": "a calculated one from the Materials Project"}, "ground_state": {"method": "r²SCAN", "program": "dft", "energy_above_hull_meV_per_atom": 79, "magnetic_order": "none"}, "notes_on_the_results": {"notes": ["By Löwdin's projections, Co12's d orbitals hold 8.08 electrons, and dxy + dx²−y² − (dxz + dyz)/2 − dz² is +0.02, with z along the axis of Vzz; Co5's d orbitals hold 8.08 electrons, and dxy + dx²−y² − (dxz + dyz)/2 − dz² is +0.02, with z along the axis of Vzz; Co8's d orbitals hold 8.08 electrons, and dxy + dx²−y² − (dxz + dyz)/2 − dz² is +0.02, with z along the axis of Vzz. These counts move charge from anions to cations, so they compare only between sites with like neighbours, and to about 0.03 electron. A positive imbalance makes Vzz more positive, but uneven p orbitals, which aren't counted, often outweigh it.", "At Ge1, Ge2, Ge3, Ge4, Ge5, Ge6, Ge7, Ge8, Si1, Si2, Si3 and Si4, a coarser mesh of k-points may change the gradient by up to a quarter, or by 0.04 × 10²¹ V/m² where it is small."]}, "run_times": {"this_property": ["r²SCAN single point with electric field gradients, 2 runs (24 atoms): 2.0 min (324 k-points) and 4.5 min (672 k-points) on 16 vCPUs (AMD EPYC).", "r²SCAN single point (24 atoms, 324 k-points): 3.1 min on 16 vCPUs (AMD EPYC).", "Together these used 2.6 vCPU-hours."]}}